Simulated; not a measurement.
{"formula": "Ca2AgIn5", "space_group": "I4/mmm", "property": "relaxed structure and formation energy", "method": {"name": "r²SCAN", "program": "dft", "known_error": "On alloys and other crystals with few anions or none in our tests, it missed measured formation enthalpies by 0.05 eV per atom and volumes by 1.5% on average. Its competing phases and elements may have used any of our builds. Put on one zero, their energies agreed within 0.13 meV per atom in nine of ten, but about one magnetic run in fifty ended in another state."}, "notes": ["A learned potential took the relaxation's first steps, and DFT finished it. No distortion of lower symmetry was looked for, except any that an order of spins or orbitals brings, so the crystal may be unstable against one.", "The hull is built from a list of measured and predicted phases of these elements, in the same method. Most of those were relaxed by a learned potential and then loosely by DFT, which in a few left the potential's cell as it was.", "In our tests the cohesive energies of 22 transition metals missed by 0.4 eV per atom on average, and a compound carries its elements' errors in proportion.", "The states at the Fermi level are averaged over about 0.1 eV.", "A label such as In1 counts that element's sites, in the structure's order.", "The formation energy is relative to fcc Ca, fcc Ag and tetragonal In.", "Our list of phases has no other structure of this formula, so none was compared."], "structure": {"cell": {"a": 6.506, "c": 9.34}, "sites": [["Ca", "4c", 0, 0.5, 0], ["Ag", "2a", 0, 0, 0], ["In", "2b", 0, 0, 0.5], ["In", "8f", 0.25, 0.25, 0.25]], "relaxed_in": "r²SCAN", "before_relaxation": {"source": "a calculated one from the Alexandria database", "space_group": "I4/mmm", "cell": {"a": 6.562, "c": 9.406}, "sites": [["Ca", "4c", 0, 0.5, 0], ["Ag", "2a", 0, 0, 0], ["In", "2b", 0, 0, 0.5], ["In", "8f", 0.25, 0.25, 0.25]]}}, "values": {"formation_energy_eV_per_atom": -0.359, "energy_above_hull_meV_per_atom": 103, "cohesive_energy_eV_per_atom": 2.74, "band_gap_eV": 0.0, "states_at_fermi_level_per_eV_per_atom": 0.46, "unenhanced_sommerfeld_coefficient_mJ_per_K2_per_mol_of_atoms": 1.08, "density_g_per_cm3": 6.4, "volume_Å3_per_atom": 24.71, "magnetic_order": "none", "dimensions_of_bonding": 3, "is_polar": false, "nearest_neighbours_Å": {"Ca–Ag": 3.25, "Ca–In": 3.25, "In–In": 3.25}, "neighbours": {"Ca": "2 Ag at 3.25 Å and 10 In (2 at 3.25 and 8 at 3.28 Å) [cuboctahedron]", "Ag": "4 Ca at 3.25 Å and 8 In at 3.28 Å [cuboctahedron]", "In1": "4 Ca at 3.25 Å and 8 In at 3.28 Å [cuboctahedron]", "In2": "6 In (4 at 3.25 and 2 at 3.28 Å), 4 Ca at 3.28 Å and 2 Ag at 3.28 Å [cuboctahedron]"}, "lowest_mixture_of_other_formulas": [{"formula": "CaIn2", "space_group": "P6_3/mmc", "share_of_atoms": 0.703, "formation_energy_eV_per_atom": -0.594, "structure_is_from": "the Materials Project"}, {"formula": "CaAg6In6", "space_group": "Immm", "share_of_atoms": 0.203, "formation_energy_eV_per_atom": -0.192, "structure_is_from": "Alexandria"}, {"formula": "AgIn2", "space_group": "Fm-3m", "share_of_atoms": 0.094, "formation_energy_eV_per_atom": -0.066, "structure_is_by_analogy": true}], "energy_above_that_mixture_meV_per_atom": 103}, "notes_on_the_results": {"notes": ["The AgIn₂ in the mixture lies 19 meV per atom below a measured form, which is in space group I4/mcm (COD 1509415).", "No lower state came from starting with parallel or opposed spins."]}, "run_times": {"relaxation_and_ground_state": ["The learned potential PET-MAD, first guess at the structure, which DFT may not use (8 atoms): 9 s on 4 vCPUs (Intel Xeon).", "r²SCAN single point, 9 runs: from 9 s (8 atoms, 6×6×6 k-mesh, light settings) to 40 s (16 atoms, 100 k-points, spin-polarised, light settings) on 4 vCPUs (Intel Xeon), summing to 3.1 min.", "r²SCAN single point, 2 runs (16 atoms, 108 k-points, spin-polarised, light settings): 14 to 36 s each on 16 vCPUs.", "r²SCAN relaxation (8 atoms, 200 k-points, 4 steps): 18 s on 4 vCPUs (Intel Xeon).", "r²SCAN relaxation (8 atoms, 432 k-points, 4 steps): 8 s on 16 vCPUs (AMD EPYC).", "r²SCAN single point with band energies (8 atoms, 6×6×6 k-mesh, bands at 106 k-points): 31 s on 4 vCPUs (Intel Xeon).", "Together these used 32 vCPU-minutes."]}}